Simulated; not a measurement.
{"formula": "Ag2SnCl4", "space_group": "I4_1/amd", "property": "spin–orbit splittings at the band edges", "method": {"name": "r²SCAN with spin–orbit coupling", "program": "dft", "known_error": "In our tests on 11 semiconductors with no atom heavier than tellurium, r²SCAN's split-off energies were typically 5% under the measured ones (in Carrier and Wei, arXiv:cond-mat/0403409), while its gaps are usually too narrow, and its spin splittings have had only one test against measurement (Sakano et al., arXiv:1205.3005)."}, "notes": ["The bands, and so the gap, were made self-consistent with spin–orbit coupling, with no atom moved.", "The crystal has an inversion, which with time reversal keeps every level twofold, so no band's spins are split.", "Coordinates of k are in the reciprocal axes of the conventional cell.", "The remaining notes are on the crystal's structure and ground state.", "r²SCAN+rVV10 puts Cu's and Ag's filled d levels too high, so such a compound's gap is typically 1 to 2 eV too narrow, and can close."], "values": {"r²SCAN_gap_without_the_coupling_eV": 2.28, "r²SCAN_gap_with_the_coupling_eV": 2.23, "valence_top_at": "zone-boundary point k = (0.5, 0.5, 0.5)", "conduction_bottom_at": "near k = (0, 0, 0.17)", "valence_spin_splitting_meV": 0, "valence_spin_splitting_coefficient_α_eV_Å": 0, "conduction_spin_splitting_meV": 0, "conduction_spin_splitting_coefficient_α_eV_Å": 0}, "structure": {"origin_choice": 2, "cell": {"a": 8.869, "c": 8.459}, "sites": [["Ag", "8c", 0, 0, 0], ["Sn", "4b", 0, 0.25, 0.375], ["Cl", "16h", 0, 0.0612, 0.6945]], "relaxed_in": "r²SCAN+rVV10", "starting_structure": "a calculated one from the Alexandria database"}, "ground_state": {"method": "r²SCAN+rVV10", "program": "dft", "energy_above_hull_meV_per_atom": 43, "magnetic_order": "none"}, "notes_on_the_results": {"notes": ["Without the coupling, neither edge is a threefold level that lies clear of the other bands, so no split-off energy is given."]}, "run_times": {"this_property": ["r²SCAN single point, 2 runs (14 atoms): 8 s (3×3×3 k-mesh) and 17 s (5×5×5 k-mesh) on 4 vCPUs (Intel Xeon).", "r²SCAN single point with band energies, 4 runs (14 atoms, 3×3×3 k-mesh): from 11 s (bands at 26 k-points) to 21 s (bands at 37 k-points) on 4 vCPUs (Intel Xeon), summing to 66 s.", "r²SCAN+SOC single point with band energies (14 atoms, 3×3×3 k-mesh, with a search for the band edges over many further k-points): 7 s on 16 vCPUs (Intel Xeon).", "Together these used 7.9 vCPU-minutes."]}}